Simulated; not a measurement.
{"formula": "KLi2LaCl6", "space_group": "R3", "property": "effective masses", "method": {"name": "r²SCAN+rVV10 without spin–orbit coupling or phonons, as the bare bands' conductivity masses, averaged over each edge's carriers at 300 K", "program": "The DFT code and BoltzTraP2 26.3.1"}, "notes": ["A carrier's mass is the harmonic mean over directions.", "The distance to the next band is the least at one k-point, among the states within 0.1 eV of the edge.", "Values are capped at 50 mₑ. A heavier mass is only rough, and the interpolation's noise can make it far too light.", "Coordinates of k are in the reciprocal axes of the conventional cell.", "The remaining notes are on the crystal's structure and ground state.", "The gap of a halide in r²SCAN+rVV10 is typically 25 to 35% too narrow, by our tests."], "caution": "Some of these results are doubtful; see the notes after them.", "values": {"electron_mass_mₑ": "over 50", "electron_masses_by_direction_mₑ": {"in the ab plane": "over 50", "along c": "over 50"}, "electron_density_of_states_mass_mₑ": "over 50", "conduction_bottom_at": "zone-boundary point k = (0, 0, 1.5)", "distance_to_the_next_conduction_band_eV": 0.04, "hole_mass_mₑ": 5.8, "hole_masses_by_direction_mₑ": {"in the ab plane": 9.3, "along c": 3.3}, "hole_density_of_states_mass_mₑ": 9.1, "effective_density_of_valence_states_at_300_K_per_cm3": 6.9e+20, "valence_top_at": "Γ", "distance_to_the_next_valence_band_eV": 0.0}, "structure": {"cell": {"a": 6.893, "c": 17.548}, "sites": [["K", "3a", 0, 0, 0], ["Li", "3a", 0, 0, 0.227], ["Li", "3a", 0, 0, 0.7313], ["La", "3a", 0, 0, 0.5228], ["Cl", "9b", -0.0006, 0.3863, 0.4727], ["Cl", "9b", 0.0988, 0.7572, 0.3029]], "relaxed_in": "r²SCAN+rVV10", "starting_structure": "a calculated one from the Alexandria database"}, "ground_state": {"method": "r²SCAN+rVV10", "program": "dft", "energy_above_hull_meV_per_atom": 73, "magnetic_order": "none"}, "notes_on_the_results": {"notes": ["The conduction band comes within 0.02 eV of its bottom at Γ too.", "Electrons, whose edge lies at the zone-boundary point k = (0, 0, 1.5): 640 mₑ in the ab plane and 1800 along c, with a harmonic mean of 820. Their band comes within 0.02 eV of that edge at Γ, where the gap counts as direct. Their density-of-states mass, with all bands and valleys, is 51 mₑ. At the edge's own wavevector, the next band lies 0.05 eV higher. Among the states within 0.1 eV of the edge, that vertical distance falls to about 0.04 eV."], "on_the_method": {"known_error": "We have no test on bands as narrow as its electrons' and holes', whose masses depend strongly on the functional, and whose real carriers often hop as small polarons."}}, "run_times": {"this_property": ["r²SCAN+rVV10 single point with band energies, 3 runs (10 atoms, 50 k-points): from 11 s (bands at 6 k-points) to 17 s (bands at 40 k-points) on 4 vCPUs (Intel Xeon), summing to 40 s.", "r²SCAN+rVV10 single point with band energies, 4 runs (10 atoms, 50 k-points): from 21 s (bands at 267 k-points) to 50 s (bands at 320 k-points) on 16 vCPUs (Intel Xeon), summing to 2.4 min.", "BoltzTraP2, band interpolation and Boltzmann transport (10 atoms, 13 bands, 552 irreducible k-points): 24 s on 4 vCPUs (AMD EPYC).", "Together these used 42 vCPU-minutes."]}}